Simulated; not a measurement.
{"formula": "MgGa2SiAs4", "space_group": "I-42m", "property": "point defect", "of": {"defect": "Si vacancy"}, "method": {"name": "HSE06 supercell at one k-point, with the atoms held where r²SCAN left them after a search in PBEsol, and corrected for its size", "program": "VASP 6.6.1, with our DFT code for the band gap and the permittivities, and pydefect 0.10.1 for the correction", "known_error": "This sort of defect wasn't checked systematically, but donors' levels deeper than 0.1 eV were 0.3 eV from measured ones on average, and anion vacancies' 0.5 eV."}, "notes": ["At a charge of −2 or above, the vacancy's holes can bond the anions around it in many ways. So further starting structures brought those anions together, or moved one towards the empty site. The most promising new structures, if any, were also relaxed in r²SCAN, and count where it finds them clearly lower. A still lower one isn't ruled out.", "The remaining notes are on the crystal's structure and ground state.", "The gap in r²SCAN is typically 20 to 30% too narrow, by our tests."], "caution": "Some of these results are doubtful; see the notes after them.", "values": {"host_band_gap_eV": 1.55, "stable_charges": null, "transition_levels": [{"charges": "+2/0", "above_valence_band_eV": 0.69, "below_conduction_band_eV": 0.86}, {"charges": "0/-1", "above_valence_band_eV": 1.24, "below_conduction_band_eV": 0.32}, {"charges": "-1/-2", "above_valence_band_eV": null, "below_conduction_band_eV": null}]}, "structure": {"cell": {"a": 5.769, "c": 11.111}, "sites": [["Mg", "2a", 0, 0, 0], ["Ga", "4d", 0, 0.5, 0.25], ["Si", "2b", 0, 0, 0.5], ["As", "8i", 0.2341, 0.2341, 0.3751]], "relaxed_in": "r²SCAN", "starting_structure": "a calculated one from the Alexandria database"}, "ground_state": {"method": "r²SCAN", "program": "our DFT code", "energy_above_hull_meV_per_atom": 14, "magnetic_order": "none"}, "notes_on_the_results": {"notes": ["Charges from +2 to −4 were calculated, in a supercell of 48 atoms whose images lie 10.7 Å apart. There, at one mean-value k-point, away from Γ, VASP relaxed 40 defect structures with PBEsol, and then, with r²SCAN, the best at each charge that the defect held. A relaxation stops, often at its first step in the second functional, once it is predicted to gain under 4 meV more in the first or 8 meV in the second, and that gain is counted. One that runs out of steps may have up to 50 meV left. The size correction (after Kumagai and Oba) uses a static permittivity of 12.5.", "VASP then ran HSE06 on seven of the defect's structures and on the perfect cell, with the atoms held. Those are the states that were stable in r²SCAN or might become so, and the hybrid hasn't tested any other charge. The valence-band top is the perfect cell's highest level, moved by r²SCAN's step from its k-point to the true top, and the gap of 1.6 eV is HSE06's by our DFT code.", "A hybrid can put a charge's structures and spins in another order than r²SCAN does, and tends to favour bonds between anions. So any other one that r²SCAN had relaxed was to be repeated too, if by r²SCAN's differences of energy it would come within 0.2 eV of being stable in HSE06, or within 0.8 eV where it has more such bonds than r²SCAN's choice. That added four runs, at a charge of 0, −1 and −2, but none of them changes the stable states.", "The level (+2/0) lies 0.69 eV above the valence-band top and 0.86 eV below the conduction-band bottom. It takes more than one electron at once (negative U), and there the charge +1 lies 0.13 eV higher. (0/−1) lies 1.24 eV above the valence-band top and 0.32 eV below the conduction-band bottom.", "At a charge of −2, with two unpaired electrons and 71% of the atoms' spin on four As, its 4 nearest As (at first 2.36 Å away) move about 0.2 Å inwards. At a charge of −1, with one unpaired electron and 70% of the atoms' spin on two As, its 4 nearest As (at first 2.36 Å away) move about 0.3 Å inwards, and two As have formed a bond of 2.71 Å. At a charge of 0, one As atom nearby moves 2.2 Å, into the empty site, and then has 3 As at 2.43 to 2.51 Å. At a charge of +2, one As atom nearby moves 2.1 Å, into the empty site, and then has 3 As at 2.44 to 2.48 Å.", "Each charge's spin was chosen at a k-point that splits degenerate levels, and in PBEsol unless another came close there, so a higher one may be the true one. At a charge of 0 and +2 it has in effect become As on Si's site beside a vacancy of As. No barrier to that change was calculated, so a plain vacancy may persist, with other levels. Only the nearest neighbours are listed, so longer bonds may be left out.", "The charge −1 is stable by only 0.05 eV, which is within this method's error, so it may not be stable at all.", "Separate calculations, on this crystal or similar ones, suggest that, at a charge of −3 or −4, the vacancy may have a lower structure than this search found, in which an atom of another element has left its own site for the empty one. So the values that this is estimated to change most aren't given, and others may be off by some tenths of an eV. The other values and notes are for the structures that were found, which may persist behind a barrier that wasn't calculated."]}, "run_times": {"this_property": ["Our DFT code, r²SCAN single point (8 atoms, 75 k-points): 7 s on 4 vCPUs (AMD EPYC).", "Our DFT code, HSE06 single point with band energies (8 atoms, 75 k-points, bands at 2 k-points): 46 s on 16 vCPUs (AMD EPYC).", "Our DFT code, r²SCAN single point with band energies (8 atoms, 5×5×5 k-mesh, bands at 4 k-points): 8 s on 4 vCPUs (AMD EPYC).", "Our DFT code, r²SCAN DFPT Γ-point phonons, permittivity and Born charges with their ground state (8 atoms, 147 k-points, 8×8×8 k-mesh for the density and further k-points of its own for the field's response): 46 s on 16 vCPUs (AMD EPYC).", "pydefect, finite-size charge corrections, 49 runs: 1 to 4 s each on 4 vCPUs (AMD EPYC), summing to 1.9 min.", "Its runs, timed or not, include those on the perfect crystal, and the semilocal search for the defect's structures."]}}